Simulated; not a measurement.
{"material": "amorphous SiO₂/largely crystalline HfO₂ with an oxide layer of 50% Mg and 50% W, at 3.6×10¹⁴ cations/cm²", "family": "thinner and thicker dipole layers between amorphous silica and largely crystalline hafnia", "design": {"dopant": "Mg", "codopant": "W", "share": 50, "cations": 4}, "added_cations_1e14_per_cm2": {"Mg": 1.81, "W": 1.81}, "method": "Learned potentials made this structure. NEP89 quenched the two films, and PET-MAD relaxed them, and then, with every mass set to 25 u, melted the middle of the stack at 5000 K, held it at 3200 K for 4.5 ps, cooled it to 1400 K in 9 ps and then to 100 K, and relaxed it. r²SCAN at 500 eV (PAW, Γ point, dipole correction) then relaxed it for up to 12 steps, towards 0.12 eV/Å. Atoms tagged 0 stayed where the potentials put them, and those tagged 2 moved as one body. The undoped stacks' and crystalline oxides' values were calculated beforehand in the DFT code, with the same PAW files. A threshold shift is the vacuum step of a blank, which is the same stack with a layer of HfO₂, less this stack's. The blank's layer has as many cations as this one. What HSE06 adds to the blank is taken from a blank with eight. No cell was tested for whether bonds still join the silica to the hafnia.", "check_against_measurements": "At this dose the method failed its check. With La, Al and Y, mean shifts from the blank were 0.165 V off, where predicting no shift gives 0.166, though the three came out in the measured order. From the stack with no layer, which wasn't the check's zero, they were 0.05 V off. The measured values were interpolated or scaled from other doses, and the other elements and quantities are unchecked at this one. Measured with Mg alone, in other stacks: −0.2 V (Ritzenthaler et al., ICICDT 2015) and −0.5 V (Sato et al., VLSI Symposium 2008), both at unknown doses. No measured shift was compared for W.", "limits": "There is no silicon channel, gate metal or fixed charge, and the layer was put at the interface by hand. The potentials have no explicit long-range electrostatics. PET-MAD's energies favour large dipoles more than r²SCAN's do, so it probably exaggerates differences between layers. The slab's free faces can set its gap. The melt's height is fixed by an assumed volume for each oxide, which the added thickness mostly repeats.", "note": "This is one small glass. Its step scatters from glass to glass by 0.6 to 1.2 V, depending on the layer, so only the mean of many is a prediction. A state's shares are as the DFT code divides it among the atoms, and another division would give other shares.", "zero_of_the_shifts": "The blank only adds HfO₂ to HfO₂, which should shift nothing, yet its vacuum step lies 0.21 ± 0.05 V from that of the stack with no layer, for an unknown cause. So the zero of these shifts is unsure by about that much, and those from the blank were mostly more negative than the measured ones.", "threshold_shift_of_all_cells_V": {"mean": -0.209, "standard_error": 0.069, "cells": 128, "mean_from_the_stack_with_no_layer": 0.004}, "r2SCAN": {"vacuum_step_hafnia_less_silica_eV": -0.344, "slab_gap_eV": 3.269, "highest_filled_state_shares": {"O": 0.95, "Si": 0.0, "Hf": 0.05, "Mg": 0.0, "W": 0.0}, "lowest_empty_state_shares": {"O": 0.35, "Si": 0.0, "Hf": 0.04, "Mg": 0.02, "W": 0.58}, "threshold_shift_V": -0.984, "largest_force_left_eV_per_angstrom": 0.087, "dopants": {"Mg": {"effective_coordination_number": 4.62, "oxygen_bond_angstrom": 2.057, "share_of_its_oxygens_on_Si": 0.25, "share_of_its_oxygens_on_Hf": 0.88}, "W": {"effective_coordination_number": 4.59, "oxygen_bond_angstrom": 1.84, "share_of_its_oxygens_on_Si": 0.0, "share_of_its_oxygens_on_Hf": 0.8}}, "Si_O_Si_bridges": 45, "oxygens_on_one_Si": 6, "O_O_bonds": 0}, "structure_from_the_learned_potentials": {"cell_angstrom": [10.5, 10.5, 28.0], "elements": "O Si O O Si O O O Si O O O Si Si O O Si O O Si Si Si O O O O O O O Si Si O O Si O Si Si O Si O O O O O O O Si O O Si O Si O Si O Si O O O Si O O O Si O O Si Si O O O O O O Hf O O Hf O Hf O Hf O O Hf O O O O O O Hf O O Hf Hf O O Hf O Hf O O O O O O Hf Hf Hf O Hf O Hf Hf O Hf O O O O Hf O O O Hf Hf O O Hf O O O Hf O O Hf O O O Hf O O O O O O O O Mg O W Mg O O W", "tags": "111010011110011110000000011011011100110100001000111110100110100100001011222122221211212122112121111122112111112221121122112212211222121112221221111111111111", "positions_angstrom": [[0.287, 8.399, 12.52], [9.435, 9.22, 12.217], [5.912, 6.1, 9.187], [5.727, 4.44, 7.352], [4.184, 8.246, 11.627], [9.86, 3.636, 5.952], [4.069, 10.345, 7.69], [7.449, 7.731, 10.281], [1.595, 2.51, 13.432], [7.002, 3.916, 9.772], [7.37, 4.732, 13.823], [3.89, 1.062, 5.348], [5.192, 7.603, 6.136], [6.144, 0.975, 11.066], [0.847, 4.818, 10.122], [3.169, 5.832, 9.248], [1.553, 6.04, 9.322], [2.062, 2.992, 5.701], [9.553, 6.292, 6.11], [6.739, 4.906, 8.509], [4.602, 10.347, 6.145], [10.162, 10.208, 6.578], [0.714, 2.523, 7.888], [4.682, 3.587, 5.264], [3.867, 2.398, 7.607], [6.658, 9.952, 11.404], [2.072, 1.284, 12.321], [0.279, 1.008, 5.78], [8.877, 2.244, 9.026], [8.476, 8.626, 9.391], [3.622, 2.554, 5.987], [1.085, 7.327, 10.176], [5.272, 1.65, 12.253], [6.863, 8.376, 11.632], [6.201, 0.14, 6.313], [4.479, 6.776, 8.98], [1.474, 8.219, 11.436], [0.521, 1.453, 10.332], [4.22, 1.172, 8.632], [3.052, 1.208, 9.767], [7.399, 4.626, 5.376], [4.439, 8.884, 5.438], [8.222, 4.952, 7.823], [5.248, 6.187, 5.341], [5.573, 1.148, 9.54], [1.017, 6.368, 7.817], [5.783, 4.693, 5.759], [9.318, 7.638, 8.446], [9.949, 5.728, 12.364], [0.11, 4.505, 11.556], [1.726, 9.675, 10.792], [1.903, 0.757, 10.777], [9.263, 10.458, 13.175], [8.778, 4.847, 6.276], [5.584, 7.641, 12.266], [7.301, 9.563, 6.816], [8.658, 9.953, 6.037], [2.967, 2.376, 14.288], [2.796, 7.574, 12.123], [10.303, 7.266, 7.201], [7.517, 1.821, 11.233], [10.142, 0.188, 8.132], [4.367, 7.405, 7.506], [8.186, 2.947, 10.301], [7.586, 9.566, 8.418], [0.325, 8.695, 6.548], [10.347, 1.604, 8.899], [0.586, 2.57, 6.273], [9.325, 3.589, 11.216], [6.732, 8.081, 6.413], [9.296, 9.412, 10.595], [4.366, 8.008, 10.031], [8.8, 9.57, 20.722], [5.301, 6.847, 20.921], [1.802, 8.321, 22.307], [8.754, 5.348, 17.008], [3.543, 1.926, 22.731], [0.047, 0.485, 21.201], [5.294, 4.318, 20.724], [0.048, 5.734, 21.208], [9.105, 2.508, 17.543], [5.303, 8.32, 22.311], [5.621, 5.65, 16.917], [1.236, 3.771, 12.487], [7.049, 0.483, 21.208], [8.512, 0.026, 16.713], [7.046, 1.923, 22.736], [5.434, 1.053, 17.285], [0.051, 9.616, 22.674], [1.799, 6.847, 20.919], [1.537, 7.962, 16.811], [8.709, 9.668, 18.51], [1.797, 1.597, 20.915], [0.327, 2.12, 14.306], [8.795, 3.07, 22.312], [1.702, 1.048, 18.58], [3.536, 0.466, 19.174], [0.551, 10.029, 15.69], [7.327, 1.74, 16.978], [3.606, 5.593, 19.131], [1.795, 3.069, 22.308], [7.054, 9.617, 22.684], [2.955, 9.474, 14.46], [3.849, 9.177, 17.132], [3.55, 7.177, 22.731], [4.132, 9.8, 11.944], [3.714, 3.36, 17.777], [5.216, 4.43, 18.556], [9.6, 0.738, 14.972], [0.077, 6.493, 16.935], [0.047, 1.922, 22.732], [3.548, 5.734, 21.206], [8.8, 6.847, 20.92], [3.875, 0.609, 13.446], [2.006, 4.487, 18.459], [8.798, 1.6, 20.918], [8.682, 6.327, 13.77], [6.676, 8.584, 18.107], [3.553, 9.619, 22.682], [0.052, 7.174, 22.735], [0.067, 5.437, 18.964], [7.338, 6.853, 17.416], [5.306, 9.568, 20.726], [5.299, 1.596, 20.922], [7.087, 5.681, 19.074], [8.802, 8.321, 22.308], [7.048, 5.732, 21.209], [7.136, 6.779, 15.283], [4.64, 5.55, 14.145], [3.548, 0.483, 21.205], [7.038, 4.365, 22.685], [1.805, 9.568, 20.721], [2.43, 0.786, 16.734], [5.295, 3.071, 22.31], [7.155, 0.412, 19.052], [10.49, 0.119, 19.001], [5.219, 10.019, 18.449], [8.789, 4.32, 20.727], [7.052, 7.173, 22.736], [1.795, 4.318, 20.725], [8.798, 4.107, 18.57], [0.04, 4.365, 22.681], [3.544, 4.368, 22.682], [6.855, 3.259, 18.329], [5.172, 0.915, 14.768], [1.486, 5.164, 16.727], [5.779, 3.387, 15.56], [7.929, 1.868, 15.021], [9.164, 7.829, 17.835], [6.402, 2.222, 13.913], [9.979, 6.744, 15.06], [6.003, 5.157, 15.068], [4.098, 2.105, 16.17], [8.162, 8.155, 12.684], [1.016, 2.801, 18.568], [2.303, 9.454, 16.121]]}, "structure_after_r2SCAN": {"cell_angstrom": [10.5, 10.5, 28.0], "elements": "O Si O O Si O O O Si O O O Si Si O O Si O O Si Si Si O O O O O O O Si Si O O Si O Si Si O Si O O O O O O O Si O O Si O Si O Si O Si O O O Si O O O Si O O Si Si O O O O O O Hf O O Hf O Hf O Hf O O Hf O O O O O O Hf O O Hf Hf O O Hf O Hf O O O O O O Hf Hf Hf O Hf O Hf Hf O Hf O O O O Hf O O O Hf Hf O O Hf O O O Hf O O Hf O O O Hf O O O O O O O O Mg O W Mg O O W", "tags": "111010011110011110000000011011011100110100001000111110100110100100001011222122221211212122112121111122112111112221121122112212211222121112221221111111111111", "positions_angstrom": [[0.286, 8.449, 12.487], [9.472, 9.331, 12.171], [5.928, 6.121, 9.167], [5.727, 4.44, 7.352], [4.207, 8.356, 11.603], [9.86, 3.636, 5.952], [4.069, 10.345, 7.69], [7.481, 7.746, 10.305], [1.667, 2.6, 13.37], [7.005, 3.927, 9.773], [7.535, 4.988, 13.743], [3.89, 1.062, 5.348], [5.192, 7.603, 6.136], [6.188, 1.02, 11.041], [0.841, 4.812, 10.04], [3.186, 5.815, 9.229], [1.574, 6.045, 9.309], [2.062, 2.992, 5.701], [9.553, 6.292, 6.11], [6.739, 4.906, 8.509], [4.602, 10.347, 6.145], [10.162, 10.208, 6.578], [0.714, 2.523, 7.888], [4.682, 3.587, 5.264], [3.867, 2.398, 7.607], [6.706, 10.004, 11.365], [2.069, 1.295, 12.317], [0.279, 1.008, 5.78], [8.896, 2.29, 8.99], [8.487, 8.636, 9.391], [3.622, 2.554, 5.987], [1.136, 7.321, 10.189], [5.374, 1.72, 12.249], [6.9, 8.44, 11.637], [6.201, 0.14, 6.313], [4.479, 6.776, 8.98], [1.498, 8.252, 11.428], [0.518, 1.464, 10.331], [4.22, 1.172, 8.632], [3.046, 1.23, 9.752], [7.399, 4.626, 5.376], [4.439, 8.884, 5.438], [8.222, 4.952, 7.823], [5.248, 6.187, 5.341], [5.58, 1.181, 9.524], [1.017, 6.368, 7.817], [5.783, 4.693, 5.759], [9.318, 7.638, 8.446], [10.06, 5.802, 12.294], [0.148, 4.543, 11.499], [1.715, 9.695, 10.744], [1.909, 0.774, 10.773], [9.359, 10.58, 13.125], [8.778, 4.847, 6.276], [5.597, 7.767, 12.264], [7.301, 9.563, 6.816], [8.658, 9.953, 6.037], [3.059, 2.491, 14.178], [2.833, 7.684, 12.139], [10.303, 7.266, 7.201], [7.588, 1.819, 11.175], [10.142, 0.188, 8.132], [4.367, 7.405, 7.506], [8.219, 2.983, 10.279], [7.586, 9.566, 8.418], [0.325, 8.695, 6.548], [10.347, 1.604, 8.899], [0.586, 2.57, 6.273], [9.341, 3.642, 11.202], [6.732, 8.081, 6.413], [9.315, 9.47, 10.55], [4.364, 8.013, 10.02], [9.11, 9.805, 20.686], [5.61, 7.083, 20.885], [2.111, 8.557, 22.271], [9.025, 5.535, 16.944], [3.852, 2.161, 22.694], [0.357, 0.72, 21.164], [5.603, 4.553, 20.688], [0.357, 5.969, 21.171], [9.444, 2.746, 17.604], [5.612, 8.556, 22.275], [5.91, 5.82, 16.853], [1.315, 3.816, 12.374], [7.358, 0.719, 21.172], [8.94, 0.18, 16.752], [7.356, 2.158, 22.7], [5.76, 1.222, 17.218], [0.36, 9.852, 22.638], [2.108, 7.082, 20.883], [1.75, 8.187, 16.838], [9.033, 9.78, 18.531], [2.107, 1.833, 20.879], [0.399, 2.307, 14.284], [9.104, 3.305, 22.276], [2.007, 1.186, 18.563], [3.87, 0.688, 19.132], [0.868, 10.214, 15.469], [7.702, 1.849, 17.145], [3.907, 5.805, 19.09], [2.104, 3.304, 22.272], [7.363, 9.852, 22.648], [3.239, 9.499, 14.417], [4.127, 9.354, 17.084], [3.86, 7.412, 22.694], [4.152, 9.931, 11.833], [4.043, 3.564, 17.74], [5.508, 4.653, 18.524], [9.782, 0.835, 14.929], [0.359, 6.647, 16.87], [0.357, 2.158, 22.696], [3.858, 5.969, 21.17], [9.109, 7.083, 20.884], [3.953, 0.719, 13.409], [2.316, 4.678, 18.42], [9.107, 1.836, 20.882], [8.904, 6.518, 13.749], [6.984, 8.781, 18.065], [3.862, 9.855, 22.646], [0.361, 7.41, 22.699], [0.364, 5.624, 18.91], [7.618, 7.052, 17.328], [5.615, 9.803, 20.69], [5.608, 1.832, 20.886], [7.377, 5.908, 19.022], [9.111, 8.556, 22.272], [7.357, 5.968, 21.173], [7.391, 6.996, 15.233], [4.804, 5.929, 14.127], [3.857, 0.719, 21.169], [7.348, 4.601, 22.649], [2.114, 9.804, 20.685], [2.672, 0.916, 16.696], [5.604, 3.307, 22.274], [7.489, 0.61, 18.999], [10.782, 0.292, 18.981], [5.498, 10.199, 18.382], [9.099, 4.555, 20.691], [7.362, 7.409, 22.7], [2.105, 4.554, 20.689], [9.061, 4.365, 18.554], [0.35, 4.601, 22.645], [3.853, 4.604, 22.646], [7.134, 3.458, 18.306], [5.226, 1.016, 14.753], [1.81, 5.366, 16.683], [5.801, 3.624, 15.323], [8.067, 1.943, 15.118], [9.454, 7.98, 17.783], [6.524, 2.251, 13.994], [10.26, 6.895, 14.996], [6.164, 5.382, 14.977], [4.351, 2.254, 16.161], [8.214, 8.283, 12.676], [1.413, 2.954, 18.511], [2.565, 9.599, 16.069]]}, "run_times": ["melt and quench of 2 cells with the learned potential PET-MAD, 64 runs (156 atoms): 2,168 to 6,032 s each on 4 vCPUs (AMD EPYC, Intel Xeon).", "r²SCAN relaxation, 128 runs (156 atoms): 76 to 901 s each on 16 vCPUs (AMD EPYC, Intel Xeon).", "HSE06 single point, 4 runs (156 atoms): 387 to 695 s each on 16 vCPUs (AMD EPYC)."]}